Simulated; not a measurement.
{"formula": "PdIn", "space_group": "Pm-3m", "property": "sound speeds, the Debye temperature, and rough estimates of the thermal conductivity", "method": {"name": "Christoffel's equation for sound, starting from the crystal as relaxed in PBE+D3", "program": "dft", "run_in": "PBE+D3", "by_quantity": ["Debye temperature, longitudinal speed of sound, transverse speed of sound: PBE+D3, from the elastic constants"], "in_general": "The elastic constants, from strained cells in the ground state's own method, give the speeds and the Debye temperature. Cahill's model gives the conductivity of a glass, and Slack's formula a rough one for the crystal, with no scattering calculated and the anharmonicity guessed from Poisson's ratio. In our test on 51 measured crystals, with r²SCAN's elastic constants, Slack's was typically off by a factor of 2.6, either way. The ground state's own program gives the stresses. Our own scripts fit the elastic constants to them, and apply the published formulas."}, "values": {"longitudinal_sound_speed_of_a_polycrystal_in_km/s": 4.09, "shear_sound_speed_of_a_polycrystal_in_km/s": 1.82, "Debye_mean_of_the_sound_speeds_in_km/s": 2.0, "highest_sound_speed_in_any_direction_in_km/s": 4.45, "lowest_sound_speed_in_any_direction_in_km/s": 1.21, "acoustic_impedance_of_a_polycrystal_in_MRayl": 43.4, "Debye_temperature_from_the_elastic_constants_in_K": 230, "least_lattice_thermal_conductivity_at_300_K_by_Cahill's_model_in_W/(m_K)": 0.6, "lattice_thermal_conductivity_at_300_K_by_Slack's_formula_in_W/(m_K)": null}, "structure": {"cell": {"a": 3.259}, "sites": [["Pd", "1a", 0, 0, 0], ["In", "1b", 0.5, 0.5, 0.5]], "relaxed_in": "PBE+D3", "starting_structure": "a calculated one from the Materials Project"}, "notes_on_the_results": {"notes": ["Sound, from the elastic constants by the DFT code's PBE+D3: in a polycrystal 4.09 km/s lengthwise and 1.82 in shear, from a bulk modulus of 131 GPa, a shear modulus of 35.0 GPa and a density of 10.61 g/cm³. Its acoustic impedance is 43.4 MRayl.", "The three waves' speeds in km/s are 3.78, 2.37 and 2.37 along a. Over all directions they range from 1.21 to 4.45.", "Debye temperature: 230 K, from a mean speed of 2.00 km/s, which is over the single crystal's directions and weights the slowest waves most.", "Cahill's model gives 0.60 W/(m K) at 300 K for the conductivity that its lattice would have as a glass, which is roughly the least that it could have.", "In PBE+D3 it is a metal, whose electrons carry and scatter heat, so Slack's estimate is left out."]}, "run_times": {"this_calculation": ["PBE+D3 relaxation in a fixed cell for the elastic constants, 2 runs (2 atoms, 25×25×25 k-mesh, 1 step): 4 s each on 16 vCPUs (AMD EPYC)."]}}